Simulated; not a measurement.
{"formula": "YRh2Ge2", "space_group": "I4/mmm", "property": "core-level binding energy in X-ray photoemission", "of": {"line": "Y 3d5/2"}, "method": {"name": "HSE06 without the valence electrons' spin–orbit coupling, with a core electron lifted to the Fermi level on one atom in a supercell of 40 atoms, and the valence electrons relaxed (ΔSCF)", "program": "dft", "known_error": "In our tests without moments, this calculation in HSE06 put 15 measured lines of elements past Ti too low by 0.4 to 2.8 eV, so only differences between one element's crystals should be set against measurements."}, "notes": ["The energies are the calculation's own, with no measured line to set their scale. In the supercell, the DFT code's search for a lower state of the electrons was off. Satellites, vibrations and surfaces are left out."], "structure": {"cell": {"a": 4.109, "c": 10.304}, "sites": [["Y", "2a", 0, 0, 0], ["Rh", "4d", 0, 0.5, 0.25], ["Ge", "4e", 0, 0, 0.3779]], "relaxed_in": "r²SCAN", "starting_structure": "a measured one from the Crystallography Open Database"}, "values": {"binding_energy_from_the_fermi_level_eV": 155.6, "counted_from": "the Fermi level"}, "ground_state": {"method": "r²SCAN", "program": "dft", "energy_above_hull_meV_per_atom": 0, "magnetic_order": "none"}, "notes_on_the_results": {"notes": ["The same calculation in plain r²SCAN gives 156.94 eV. Part of that difference is the core's own, and alike in all of the element's crystals."]}, "run_times": {"this_property": ["HSE06 single point (5 atoms, 256 k-points): 23 s on 16 vCPUs (AMD EPYC).", "HSE06 ΔSCF core-level binding energy from a ground state and a spin-polarised core-hole run (40 atoms, 32 k-points): 20 min on 32 vCPUs (Intel Xeon).", "r²SCAN single point (5 atoms, 256 k-points): 3 s on 4 vCPUs (AMD EPYC).", "r²SCAN ΔSCF core-level binding energy from a ground state and a spin-polarised core-hole run (40 atoms, 32 k-points): 40 s on 16 vCPUs (AMD EPYC).", "Together these used 11 vCPU-hours."]}}